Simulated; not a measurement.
{"formula": "Zr3Zn2In", "space_group": "P4/mmm", "property": "electric field gradients and quadrupole couplings", "method": {"name": "r²SCAN", "program": "dft", "known_error": "In our tests on 74 crystals, 83 quadrupole couplings of various elements lay typically 10% from the measured ones, and within 25% four times in five, though small ones can be far off."}, "notes": ["The gradients are for atoms at rest. Vzz is the tensor's principal value of largest size. A coupling is the size of eQVzz/h, for the isotope's tabulated quadrupole moment Q (Stone, IAEA, INDC(NDS)-0833, 2021). A site's number counts its element's sites in the structure's order.", "Spin–orbit coupling is left out, which can move the gradients at and beside In. In our tests it moved some heavy elements' by next to nothing, and Bi's in Bi₂Se₃ by over half."], "caution": "Some of these results are doubtful; see the notes after them.", "structure": {"cell": {"a": 3.138, "c": 11.892}, "sites": [["Zr", "1a", 0, 0, 0], ["Zr", "2g", 0, 0, 0.3142], ["Zn", "2h", 0.5, 0.5, 0.1575], ["In", "1d", 0.5, 0.5, 0.5]], "relaxed_in": "r²SCAN", "starting_structure": "a calculated one from the Alexandria database"}, "values": {"sites": {"Zr1": {"Vzz_1e21_V_per_m2": 0.44, "asymmetry": 0.0, "isotope": "91Zr", "quadrupole_coupling_size_MHz": 1.86, "highest_NQR_line_MHz": 0.559}, "Zr2": {"Vzz_1e21_V_per_m2": 3.82, "asymmetry": 0.0, "isotope": "91Zr", "quadrupole_coupling_size_MHz": 16.2, "highest_NQR_line_MHz": 4.87}, "Zn": {"Vzz_1e21_V_per_m2": -2.35, "asymmetry": 0.0, "isotope": "67Zn", "quadrupole_coupling_size_MHz": 6.92, "highest_NQR_line_MHz": 2.08}, "In": {"Vzz_1e21_V_per_m2": -11.0, "asymmetry": 0.0, "Vzz_axis": "along c", "isotope": "115In", "quadrupole_coupling_size_MHz": 206, "highest_NQR_line_MHz": 34.4}}}, "ground_state": {"method": "r²SCAN", "program": "dft", "energy_above_hull_meV_per_atom": 39, "magnetic_order": "none"}, "notes_on_the_results": {"notes": ["By Löwdin's projections, In's p orbital along the axis of Vzz holds 0.96 electrons, and the two across it 0.75 each on average. These counts move charge from anions to cations, so they compare only between sites with like neighbours, and to about 0.03 electron. In our tests such counts followed large changes of a gradient, but not always those of about 10%.", "At Zr1, Zr2 and Zn, a coarser mesh of k-points may change the gradient by up to a quarter, or by 0.04 × 10²¹ V/m² where it is small."]}, "run_times": {"this_property": ["r²SCAN single point with electric field gradients (6 atoms, 3,380 k-points): 10 s on 16 vCPUs (AMD EPYC).", "r²SCAN single point with electric field gradients (6 atoms, 1,568 k-points): 16 s on 4 vCPUs (AMD EPYC).", "r²SCAN single point (6 atoms, 726 k-points): 10 s on 4 vCPUs (AMD EPYC).", "Together these used 4.4 vCPU-minutes."]}}